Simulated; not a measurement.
{"formula": "Ru2FeAl", "space_group": "Fm-3m", "property": "surface energy and work function", "of": {"face": "(1 1 1)", "terminations": ["half a plane of Ru, with Al at 0.86 Å beneath it as cut", "half a plane of Ru, with Fe at 0.86 Å beneath it as cut"]}, "method": {"name": "r²SCAN on a slab", "program": "dft", "known_error": "In our r²SCAN tests on four faces of Fe and Ni, work functions were 0.25 to 1.0 eV too low, and Fe's mean surface energy matched measurement; other magnets' are untested."}, "notes": ["The slab was started in the crystal's magnetic order, and no other was tried at the face.", "The surface stress is rough: in our test on one face of a metal, it went from 0.8 to 1.9 N/m with the mesh and the thickness.", "The moments are sizes, for each element's outermost atoms, however deep those lie. Each is within a sphere whose radius is about 0.4 of its atom's shortest bond, so a change in that bond at the face changes the value by that alone.", "The cut leaves half of one plane on each side, and a face that ends in a whole plane can have very different values.", "The slab's two sides differ, so its energy and stress are their means, and any pair of numbers is in the order of the terminations.", "The slab is bare and stoichiometric. A learned potential (PET-OMat) chose its cut and starting positions, from which r²SCAN relaxed it, with its middle held. A reconstruction may have been missed, and no other thickness was tried.", "The remaining notes are on the crystal's structure and ground state.", "r²SCAN can give a metal moments that are too large, or that the real one lacks, and can choose the wrong order."], "values": {"mean_surface_energy_J_per_m2": 3.0, "work_function_eV": [4.41, 4.26], "mean_tensile_surface_stress_averaged_over_directions_N_per_m": 1.8, "outer_atoms_move_out_from_slab_middle_A": [{"Ru": -0.26}, {"Ru": -0.18}], "moment_within_spheres_of_topmost_atoms_μB": [{"Fe": 3.04}, {"Fe": 3.29}], "their_moment_within_spheres_in_the_crystal_μB": [{"Fe": 3.11}, {"Fe": 3.11}]}, "structure": {"cell": {"a": 5.939}, "sites": [["Ru", "8c", 0.25, 0.25, 0.25], ["Fe", "4a", 0, 0, 0], ["Al", "4b", 0.5, 0.5, 0.5]], "relaxed_in": "r²SCAN", "starting_structure": "a calculated one from the Alexandria database", "slab": {"atoms": 32, "thickness_A": 13.7, "surface_cell": {"a": 4.2, "b": 7.27, "gamma": 90.0}}}, "ground_state": {"method": "r²SCAN", "program": "dft", "energy_above_hull_meV_per_atom": 0, "magnetic_order": "antiferromagnetic"}, "notes_on_the_results": {"notes": ["The cut breaks 19.7 Fe–Al (2.97 Å), 19.7 Ru–Al (2.57 to 2.58 Å), 19.7 Ru–Fe (2.57 Å) and 19.7 Ru–Ru (2.97 Å) bonds per nm², for the two new faces together.", "Another cut of this face gives 3.11 J/m², as the mean of its two sides.", "Another cut of this face gives 3.07 J/m²."]}, "run_times": {"this_property": ["The learned potential PET-OMat, first guess at the structure, which DFT may not use (8 atoms): 11 s on 4 vCPUs (Intel Xeon).", "The learned potential PET-OMat, screening and relaxations of candidate slabs, 3 runs (at most 96 atoms): from 26 s (1 face) to 82 s (7 faces) on 16 vCPUs, summing to 2.2 min.", "r²SCAN relaxation in a fixed cell, 5 runs (spin-polarised, cell with vacuum): from 20 s (16 atoms, 81 k-points, 5 steps) to 2.4 min (32 atoms, 45 k-points, 5 steps) on 16 vCPUs (AMD EPYC), summing to 7.1 min.", "r²SCAN single point, 9 runs (spin-polarised): from 17 s (8 atoms, 1,690 k-points) to 2.4 min (32 atoms, 104 k-points, cell with vacuum) on 16 vCPUs, summing to 10 min.", "Together these used 5.2 vCPU-hours.", "These runs were for 5 cuts of its faces together."]}}